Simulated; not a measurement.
{"formula": "RbTlPaBr6", "space_group": "P-31c", "property": "Bader charges", "method": {"name": "r²SCAN+rVV10, with Bader's analysis of the density", "program": "our DFT code", "known_error": "In our tests on over 100 crystals, our DFT code's and VASP's mean charges of an element differed by 0.01 e in the median, and by about 0.3 e at most, in perchlorates, where our DFT code's match a calculation with all the electrons."}, "notes": ["A Bader charge is not an oxidation state: in a salt it's usually smaller, and in an alloy it also counts how the atoms share the space.", "Our own script averages the atoms' charges, and gives any maximum of the density on a bond between two like atoms of a non-metal or metalloid to those atoms.", "The values leave out spin–orbit coupling.", "The remaining notes are on the crystal's structure and ground state.", "Few compounds of Pa have been made, so a missing competing phase is likelier than usual.", "A partly filled 5f shell has several states in r²SCAN, and a calculation can end in one that is up to 0.1 eV per atom above the lowest, with another gap and another ranking of the magnetic orders.", "r²SCAN puts the filled 5f levels of protactinium too high and the empty ones too low, so the real gap may be much wider than r²SCAN's, as it was by 1.5 to 2 eV in our tests of three dioxides.", "With spin–orbit coupling a gap in r²SCAN+rVV10 is usually too narrow, so it needn't be nearer the real one than the gap without.", "r²SCAN+rVV10 can choose the wrong magnetic order, or give one to a crystal that really has none."], "caution": "The crystal's structure or ground state is in some doubt; see the notes after the results.", "structure": {"cell": {"a": 8.222, "c": 12.257}, "sites": [["Rb", "2c", "1/3", "2/3", 0.25], ["Tl", "2b", 0, 0, 0], ["Pa", "2d", "2/3", "1/3", 0.25], ["Br", "12i", 0.0557, 0.3837, 0.6195]], "relaxed_in": "r²SCAN+rVV10", "starting_structure": "a calculated one from the Alexandria database"}, "values": {"mean_charges_e": {"Rb": 0.86, "Tl": 0.74, "Pa": 2.32, "Br": -0.65}, "mean_basin_volumes_Å3": {"Rb": 29.6, "Tl": 34.0, "Pa": 20.8, "Br": 42.4}}, "ground_state": {"method": "r²SCAN+rVV10", "program": "our DFT code", "energy_above_hull_meV_per_atom": 53, "magnetic_order": "ferromagnetic", "kind_of_order_is_decided_in_this_method": false}, "notes_on_the_results": {"notes": ["The basins leave out 6% of the cell, where the density is under 0.001 electrons per bohr³.", "The remaining notes are on the crystal's structure and ground state.", "The ground state's moments on protactinium are the spins alone, without the orbital moments that spin–orbit coupling brings. The real moments on protactinium, and their order, may be quite different, or they may vanish.", "The magnetic order is undecided, since the lowest states are too close to rank with confidence. The spins lie 7.8 Å or more apart and hardly couple, so they would be paramagnetic at all but the lowest temperatures."]}, "run_times": {"this_property": ["Our DFT code, r²SCAN+rVV10 single point with Bader charges (18 atoms, 75 k-points, spin-polarised): 47 s on 16 vCPUs (Intel Xeon)."]}}